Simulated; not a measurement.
{"formula": "BaHgZnF6", "space_group": "P312", "property": "Bader charges", "method": {"name": "r²SCAN, with Bader's analysis of the density", "program": "our DFT code", "known_error": "In our tests on over 100 crystals, our DFT code's and VASP's mean charges of an element differed by 0.01 e in the median, and by about 0.3 e at most, in perchlorates, where our DFT code's match a calculation with all the electrons."}, "notes": ["A Bader charge is not an oxidation state: in a salt it's usually smaller, and in an alloy it also counts how the atoms share the space.", "Our own script averages the atoms' charges, and gives any maximum of the density on a bond between two like atoms of a non-metal or metalloid to those atoms.", "The values leave out spin–orbit coupling.", "The remaining notes are on the crystal's structure and ground state.", "The gap of a halide in r²SCAN is typically 25 to 35% too narrow, by our tests."], "values": {"mean_charges_e": {"Ba": 1.76, "Hg": 1.31, "Zn": 1.51, "F": -0.76}, "mean_basin_volumes_Å3": {"Ba": 26.8, "Hg": 18.9, "Zn": 8.5, "F": 16.4}}, "structure": {"cell": {"a": 5.729, "c": 5.472}, "sites": [["Ba", "1a", 0, 0, 0], ["Hg", "1d", "1/3", "2/3", 0.5], ["Zn", "1f", "2/3", "1/3", 0.5], ["F", "6l", 0.3807, 0.0347, 0.7114]], "relaxed_in": "r²SCAN", "starting_structure": "a calculated one from the Alexandria database"}, "ground_state": {"method": "r²SCAN", "program": "our DFT code", "energy_above_hull_meV_per_atom": 58, "magnetic_order": "none"}, "run_times": {"this_property": ["Our DFT code, r²SCAN single point with Bader charges (9 atoms, 7×7×7 k-mesh): 19 s on 4 vCPUs (Intel Xeon)."]}}